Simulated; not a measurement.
{"property": "formation energy and charge levels of a defect in a 2D semiconductor or insulator", "host": "monolayer PdSe₂ (pentagonal)", "formula": "PdSe2", "defect": "Ta on a site of Pd", "symbol": "Ta_Pd", "series": ["Atoms on a site of Pd, in monolayer PdSe₂, with what is put in changing", "Monolayers with Ta on the site of a cation, with the host changing"], "method": "Plane-wave PAW DFT in our DFT code, on a free-standing monolayer that repeats only in its plane, with no symmetry and no vibrations. r²SCAN+rVV10 made 83 rough relaxations in a cell of 48 sites at one k-point, from different sites, remade bonds, random moves and net spins, and from the lowest neutral shapes among 120 relaxations in a learned potential. The search had no starts from the learned potential PET-MAD. In 3,051 other cases its starts gave a neutral form over 0.1 eV (4% of a typical gap) below the other first starts' in 1.0%, and such a form of another defect in 2.4%. That test covered only neutral states. r²SCAN+rVV10 relaxed the lowest few at each charge in the main cell of 72 sites at Γ, and HSE06, which has no dispersion here, relaxed the lowest few of those, and each charge's shape at the next. r²SCAN+rVV10 also tried HSE06's lowest. rev-vdW-DF2 relaxed only r²SCAN+rVV10's lowest, or failing that HSE06's. Each of these three functionals has its own lattice, which is held. Forces were brought under 0.025 eV/Å. The charges from −2 to +2 were tried. The screened hybrid is a single point on HSE06's structure. It is r²SCAN with a share of exact exchange that follows the sheet's calculated screening, from 7% at short range to 100% at long range. Spin–orbit coupling is only in the values that name it, which are single points with any moment along the normal. Each listed charge's lowest state in the main cell was tested by our DFT code's search for lower electronic states. A charged cell is corrected to a lone defect by our own form of the dielectric-slab correction (after Komsa and others, Phys. Rev. X 4, 031044), with r²SCAN+rVV10's static polarisabilities and the far atoms' potentials.", "lab_check_and_known_error": "This kind missed its lab check for levels, sites and ionisation energies, and passed it for the type of doping. The levels were measured by tunnelling in Mo and W dichalcogenides on substrates, while these sheets are free, and are themselves uncertain by 0.1 to 0.35 eV. With spin–orbit shifts added, HSE06's one-electron levels missed 21 measured depths by 0.30 eV on average (14% of the gap, against a mark of 10%), mostly by being shallower, and ordered 87% of clearly different pairs rightly. Its charge transition levels missed 12 by 0.29 eV (15%), the screened hybrid's by 0.27 (14%), and both ordered only 55% rightly. HSE06 had the measured type of doping in 24 of 26 cases, and the site, shape or spin in 10 of 14, some of them measured on thicker crystals, and two hosts' ionisation energies missed by 3% on average. Before doubtful measurements were set aside those were 25 of 29, 10 of 15 and, for three hosts, 6%. No formation energy was checked against a measurement. In r²SCAN+rVV10, and mostly in Mo and W dichalcogenides, a cell about twice as large moved formation energies and levels by 0.02 eV on average (under 1% of the mean energy or gap), though a shallow carrier's can move by 0.2. In that functional VASP repeated 49 formation energies to 0.02 eV on average (0.7% of their mean size), and 99 levels to under 0.01 eV (0.3% of the gap). In 59 cases from across this kind, a search with three times the starts found an HSE06 state that was over 0.1 eV lower (4% of a typical gap) at 10 of 195 charges, by up to 0.85 eV, though at none in a Mo or W dichalcogenide.", "definitions": "A defect counts as named while its guests stay near their sites and no other atom leaves its own by most of a bond. Other defects of the same atoms, such as swaps, weren't searched in full. Charge transition levels are thermodynamic, between the lowest shapes and spins found at each charge, and include the weakly screened energy of charging a sheet in vacuum. Of the band gaps, only the screened hybrid's and G₀W₀'s have that energy too, so a level just beyond another method's edge (a negative depth) can be inside a free sheet's gap. The screened hybrid's depths can be a few tenths of an eV too large, as its gap is mostly wider than G₀W₀'s and lacks spin–orbit coupling. A substrate or a dielectric would narrow the gap, and make donors and acceptors shallower. A carrier spreads over the cell if its mean weight on the outer half of the atoms is over 60% of that on all. A charge that is only such a carrier isn't counted, and a method that doesn't hold a charge has no value for its levels. A defect that is positive at mid-gap acts as a donor, and one that is negative as an acceptor, while a neutral one may still be a deep trap. There two charges are given where a level lies within 0.1 eV, and a neutral defect's spread carrier counts as given up. The screening length is 2π times the in-plane polarisability. One-electron levels are Kohn–Sham eigenvalues above that method's valence band, aligned by the far atoms with no charge correction. They're among the ten bands on either side of the last filled one, less those that spread over the cell. Without spin or spin–orbit coupling each holds two electrons. HSE06's solid reservoirs have r²SCAN+rVV10's cells, which are scaled to its own minimum unless they hold layers, chains or molecules. In a limit that is rich in one of the host's elements, the monolayer sets the other's, and no further compound is considered. A method in which the monolayer is unstable against its elements has no such limits. Heights count from the bent sheet, and nearest atoms are in Å from the defect's middle, with z along the normal. Moments are Hirshfeld's. A small v is a vacancy.", "notes": ["HSE06 suits metals poorly, so its formation energies that rest on metallic Pd are less sure, though the levels don't rest on that. In HSE06, r²SCAN+rVV10 and rev-vdW-DF2 that metal has a cohesion of about 3.0, 4.4 and 4.0 eV an atom.", "In r²SCAN+rVV10 the level to the charge +2 lies well inside the valence band, and isn't listed.", "In HSE06 the level to the charge -2 lies well inside the conduction band, and isn't listed."], "host_values": {"lattice_constants_Å": {"HSE06": [5.681, 5.846], "r²SCAN+rVV10": [5.642, 5.846], "rev-vdW-DF2": [5.678, 5.882]}, "bonds_in_HSE06_Å": {"Se–Se": [2.37], "Pd–Se": [2.43, 2.44]}, "band_gap_eV": {"HSE06": 2.21, "screened hybrid": 2.8, "r²SCAN+rVV10": 1.61, "rev-vdW-DF2": 1.39, "r²SCAN+rVV10 with spin–orbit coupling": 1.6, "G₀W₀ from r²SCAN, on HSE06's structure": 2.54}, "valence_band_from_the_vacuum_eV": {"HSE06": -5.97, "screened hybrid": -6.3, "r²SCAN+rVV10": -5.61, "rev-vdW-DF2": -5.6, "r²SCAN+rVV10 with spin–orbit coupling": -5.61}, "static_screening_length_in_r²SCAN+rVV10_Å": 28.5, "formation_energy_eV_per_formula_unit": {"HSE06": -1.3, "r²SCAN+rVV10": -0.51, "rev-vdW-DF2": -0.38}}, "formation_energy_when_neutral_eV": {"from bcc Ta and fcc Pd": {"HSE06": 1.19, "r²SCAN+rVV10": 0.58, "rev-vdW-DF2": 0.67}, "on the two limits": "They are lower bounds, since a guest's own compounds with the host's elements may form first, which can raise them by several eV.", "Se-rich, with Ta from bcc Ta": {"HSE06": -0.12, "r²SCAN+rVV10": 0.07, "rev-vdW-DF2": 0.29}, "Pd-rich, with Ta from bcc Ta": {"HSE06": 1.19, "r²SCAN+rVV10": 0.58, "rev-vdW-DF2": 0.67}}, "charge_with_the_Fermi_level_at_mid_gap": {"HSE06": "0", "screened hybrid": "0", "r²SCAN+rVV10": "0", "rev-vdW-DF2": "0"}, "charges_stable_within_the_gap": {"HSE06": [1, 0, -1], "screened hybrid": [1, 0, -1]}, "charge_transition_levels": [{"transition": "(+1/0)", "from_the_vacuum_eV": {"HSE06": -5.26, "screened hybrid": -5.33, "r²SCAN+rVV10": -5.27, "rev-vdW-DF2": -5.33, "r²SCAN+rVV10 with spin–orbit coupling": -5.27}, "above_the_valence_band_eV": {"HSE06": 0.72, "screened hybrid": 0.97, "r²SCAN+rVV10": 0.34, "rev-vdW-DF2": 0.27, "r²SCAN+rVV10 with spin–orbit coupling": 0.34}, "below_the_conduction_band_eV": {"HSE06": 1.5, "screened hybrid": 1.83, "r²SCAN+rVV10": 1.27, "rev-vdW-DF2": 1.12, "r²SCAN+rVV10 with spin–orbit coupling": 1.27}}, {"transition": "(0/-1)", "from_the_vacuum_eV": {"HSE06": -4.2, "screened hybrid": -4.31, "r²SCAN+rVV10": -4.32, "rev-vdW-DF2": -4.45, "r²SCAN+rVV10 with spin–orbit coupling": -4.32}, "above_the_valence_band_eV": {"HSE06": 1.78, "screened hybrid": 1.99, "r²SCAN+rVV10": 1.29, "rev-vdW-DF2": 1.15, "r²SCAN+rVV10 with spin–orbit coupling": 1.28}, "below_the_conduction_band_eV": {"HSE06": 0.43, "screened hybrid": 0.81, "r²SCAN+rVV10": 0.32, "rev-vdW-DF2": 0.24, "r²SCAN+rVV10 with spin–orbit coupling": 0.32}}], "agreement_of_the_methods": "HSE06, r²SCAN+rVV10 and rev-vdW-DF2 agree on the sign of the formation energy from the elements, and span 0.61 eV, or 51% of the largest. HSE06, screened hybrid, r²SCAN+rVV10 and rev-vdW-DF2 agree on its charge at mid-gap. From the vacuum, the 4 functionals' (+1/0) levels span 0.07 eV, or 3% of HSE06's gap. From the vacuum, the 4 functionals' (0/-1) levels span 0.25 eV, or 11% of HSE06's gap.", "states": [{"charge": 1, "method": "HSE06", "net_spin_μB": 0, "structure": "One Se lies 1.22 Å outwards and 0.51 Å sideways from a site of Se, with 1 Ta at 2.31 Å and 1 Pd at 2.64 Å. From it, that site's other neighbours are 1 Se at 3.67 Å. One Ta lies 0.08 Å along the normal and 0.94 Å sideways from a site of Pd, with 5 Se at 2.31, 2.49, 2.56, 2.69 and 2.92 Å and 2 Pd at 3.42 and 3.45 Å. Those two sites are 2.44 Å apart. The sheet bends by 0.5 Å across the cell.", "Bader_charges_e": ["Se -0.49", "Ta +1.81"], "one_electron_levels_in_the_gap_eV": {"HSE06": ["1.45: empty, 51% on Se, 27% on Ta, 22% on Pd", "1.76: empty, 50% on Se, 36% on Pd, 14% on Ta", "1.93: empty, 57% on Se, 31% on Pd, 12% on Ta", "2.01: empty, 60% on Se, 28% on Pd, 12% on Ta", "2.11: empty, 59% on Se, 39% on Pd"], "r²SCAN+rVV10 with spin–orbit coupling": ["0.88 (×2): empty", "1.19 (×2): empty", "1.34 (×2): empty", "1.41 (×2): empty", "1.49 (×2): empty"]}, "charge_correction_eV": 0.65, "nearest_atoms": ["Se 0.14 0.43 -2.17", "Ta -0.71 -0.58 -0.28", "Se -3.46 -1.25 0.45", "Se 1.41 -1.16 0.89", "Se -1.98 1.65 0.55", "Pd 1.04 2.38 -0.63", "Se -0.95 -2.91 -1.30", "Se 3.20 1.75 0.37", "Se -1.19 3.21 -1.05", "Pd 3.82 -0.53 0.02", "Pd 1.11 -3.46 -0.10", "Se -4.97 0.19 -0.72", "Se -2.16 -4.13 0.38"]}, {"charge": 0, "method": "HSE06", "net_spin_μB": 1, "structure": "One Se lies 1.09 Å outwards and 0.40 Å sideways from a site of Se, with 1 Ta at 2.35 Å and 1 Pd at 2.50 Å. From it, that site's other neighbours are 1 Se at 3.60 Å. One Ta lies 0.08 Å along the normal and 0.98 Å sideways from a site of Pd, with 5 Se at 2.35, 2.48, 2.52, 2.73 and 3.00 Å and 2 Pd at 3.37 and 3.59 Å. Those two sites are 2.44 Å apart. The sheet bends by 0.5 Å across the cell.", "largest_moments_μB": ["Ta 0.55", "Se 0.14", "Pd 0.07", "Se 0.05"], "Bader_charges_e": ["Se -0.53", "Ta +1.71"], "one_electron_levels_in_the_gap_eV": {"HSE06": ["0.84: up, filled, 51% on Se, 33% on Ta, 16% on Pd", "1.92: up, empty, 53% on Se, 38% on Pd, 10% on Ta", "1.83: down, empty, 58% on Se, 25% on Pd, 17% on Ta", "1.99: down, empty, 51% on Se, 40% on Pd, 8% on Ta"], "r²SCAN+rVV10 with spin–orbit coupling": ["0.61: filled", "1.09: empty", "1.31: empty", "1.35: empty", "1.48: empty"]}, "nearest_atoms": ["Se 0.52 0.56 -2.09", "Ta -0.52 -0.56 -0.31", "Se -3.34 -1.19 0.50", "Se -1.83 1.73 0.37", "Se 1.62 -1.15 0.88", "Pd 1.23 2.54 -0.73", "Se -0.81 -2.83 -1.29", "Se 3.31 1.81 0.34", "Se -1.01 3.30 -1.22", "Pd 1.27 -3.41 -0.10", "Pd 3.97 -0.47 0.02", "Se -4.83 0.21 -0.73", "Se -2.01 -4.09 0.45"]}, {"charge": -1, "method": "HSE06", "net_spin_μB": 0, "structure": "One Se lies 1.15 Å outwards and 0.46 Å sideways from a site of Se, with 1 Ta at 2.37 Å and 1 Pd at 2.48 Å. From it, that site's other neighbours are 1 Se at 3.61 Å. One Ta lies 0.32 Å along the normal and 1.10 Å sideways from a site of Pd, with 5 Se at 2.35, 2.37, 2.50, 2.84 and 2.93 Å and 2 Pd at 3.19 and 3.67 Å. Those two sites are 2.44 Å apart. Of the host's atoms, these have drawn apart: Se–Se from 2.37 to 3.55 Å. The sheet bends by 0.5 Å across the cell.", "Bader_charges_e": ["Se -0.56", "Ta +1.81"], "one_electron_levels_in_the_gap_eV": {"HSE06": ["0.24: filled, 78% on Se, 20% on Pd", "0.84: filled, 77% on Se, 19% on Pd, 5% on Ta", "1.90: empty, 51% on Se, 37% on Pd, 12% on Ta"], "r²SCAN+rVV10 with spin–orbit coupling": ["0.20 (×2): filled", "0.68 (×2): filled", "1.33 (×2): empty"]}, "charge_correction_eV": 0.73, "nearest_atoms": ["Se 1.11 0.83 -2.25", "Ta -0.01 -0.52 -0.65", "Se -2.72 -1.12 0.31", "Se -1.41 1.83 0.13", "Se 2.02 -0.98 0.73", "Se -0.15 -2.54 -1.85", "Pd 1.68 2.74 -0.77", "Pd 1.63 -3.22 -0.24", "Se 3.72 1.97 0.33", "Se -0.55 3.48 -1.34", "Pd 4.38 -0.30 -0.05", "Se -4.34 0.29 -0.82"], "next_states_found": [{"higher_by_eV": {"HSE06": 0.39}, "net_spin_μB": 2, "structure": "One Se lies 1.12 Å outwards and 0.45 Å sideways from a site of Se, with 1 Ta at 2.37 Å and 1 Pd at 2.51 Å. From it, that site's other neighbours are 1 Se at 3.62 Å. One Ta lies 0.14 Å along the normal and 0.96 Å sideways from a site of Pd, with 5 Se at 2.37, 2.45 (×2), 2.76 and 2.99 Å and 2 Pd at 3.31 and 3.64 Å. Those two sites are 2.44 Å apart. The sheet bends by 0.5 Å across the cell."}]}], "lowest_neutral_shapes_of_the_search": [{"method": "r²SCAN+rVV10, roughly, in the small cell", "above_the_lowest_eV": 0.0, "net_spin_μB": 1, "structure": "One Se lies 1.11 Å outwards and 0.40 Å sideways from a site of Se, with 1 Ta at 2.35 Å and 1 Pd at 2.51 Å. From it, that site's other neighbours are 1 Se at 3.63 Å. One Ta lies 0.11 Å along the normal and 1.01 Å sideways from a site of Pd, with 5 Se at 2.35, 2.46, 2.50, 2.72 and 3.00 Å and 2 Pd at 3.34 and 3.56 Å. Those two sites are 2.44 Å apart. The sheet bends by 0.4 Å across the cell."}, {"method": "r²SCAN+rVV10, roughly, in the small cell", "above_the_lowest_eV": 0.54, "net_spin_μB": 1, "structure": "One Se lies 0.32 Å inwards and 1.00 Å sideways from a site of Se, with 1 Se at 2.42 Å and 2 Pd at 2.46 Å. One Se lies 1.22 Å outwards and 0.31 Å sideways from a site of Se, with 1 Ta at 2.32 Å and 1 Pd at 2.69 Å. From it, that site's other neighbours are 1 Se at 3.69 Å. One Se lies 0.53 Å outwards and 1.27 Å sideways from a site of Se, with 1 Se at 2.42 Å, 1 Pd at 2.49 Å and 1 Ta at 2.50 Å. From it, that site's other neighbours are 1 Pd at 3.87 Å. One Ta lies 0.09 Å along the normal and 1.22 Å sideways from a site of Pd, with 5 Se at 2.32, 2.50, 2.53, 2.64 and 3.09 Å and 2 Pd at 3.02 and 3.28 Å. The sheet bends by 0.2 Å across the cell."}, {"method": "r²SCAN+rVV10, roughly, in the small cell", "above_the_lowest_eV": 1.61, "net_spin_μB": 1, "structure": "One Se lies 1.82 Å inwards and 0.24 Å sideways from a site of Se, with 1 Pd at 2.44 Å, 1 Se at 2.47 Å and 1 Ta at 2.48 Å. One Ta lies 0.13 Å along the normal and 0.35 Å sideways from a site of Pd, with 5 Se at 2.45, 2.48, 2.54 (×2) and 3.17 Å. Those two sites are 2.43 Å apart. The sheet bends by 0.5 Å across the cell."}], "run_times": ["r²SCAN+rVV10 single point in our DFT code (48 atoms): 26 s on 4 vCPUs (AMD EPYC).", "r²SCAN+rVV10 rough relaxations of the search, up to eight in turn, in our DFT code, 21 runs (48 atoms): 150 to 2,455 s each on 4 vCPUs (AMD EPYC 9755).", "relaxations with a learned potential, and not DFT (48 atoms): 6 s on one shared H100.", "r²SCAN+rVV10 single point in our DFT code, 6 runs (72 atoms): 30 to 165 s each on 16 vCPUs (AMD EPYC, AMD EPYC 9755).", "r²SCAN+rVV10 relaxation in our DFT code, 9 runs (72 atoms): 134 to 366 s each on 16 vCPUs (AMD EPYC 9755, Intel Xeon 6975P-C).", "HSE06 single point in our DFT code (72 atoms): 16 s on one H200.", "HSE06 relaxation in our DFT code, 9 runs (72 atoms): 13 to 24 s each on one H100.", "HSE06 search for a lower electronic state in our DFT code, 4 runs (72 atoms): 30 to 39 s each on one H100.", "r²SCAN+rVV10 search for a lower electronic state in our DFT code, 4 runs (72 atoms): 295 to 649 s each on 16 vCPUs (AMD EPYC 9755).", "screened hybrid single point in our DFT code (72 atoms): 26 s on one H200.", "screened hybrid single point with a search for a lower electronic state in our DFT code, 4 runs (72 atoms): 38 to 91 s each on one H100.", "rev-vdW-DF2 single point in our DFT code (72 atoms): 23 s on 16 vCPUs (AMD EPYC).", "rev-vdW-DF2 relaxation with a search for a lower electronic state in our DFT code, 4 runs (72 atoms): 90 to 268 s each on 16 vCPUs (AMD EPYC 9755, Intel Xeon 6975P-C).", "r²SCAN+rVV10 spin–orbit single point in our DFT code (72 atoms): 11 s on one H200.", "r²SCAN+rVV10 spin–orbit single point with a search for a lower electronic state in our DFT code, 4 runs (72 atoms): 19 to 37 s each on one H100."]}